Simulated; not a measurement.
{"series": "Non-metal atoms through graphene with a four-atom hole (one C and its three neighbours)", "what_changes": "the atom", "about": "These values are gathered from the members' own records, and the series may have further members that aren't given here. A pair of members is compared in the methods that have both. The methods disagree on it if two put it in opposite orders, each by more than any stated margin, and it's otherwise too close to tell if one is within that margin. Signs are counted likewise. A percentage is null where the mean size is within the margin. Agreement between methods doesn't show that they're right.", "quantities": [{"quantity": "the barrier for one neutral atom to pass through, from where it lands on the upper face (0 where it falls into the opening; a low one can hide a deep trap, as it leaves out the energy to get away), in eV", "methods_and_checks": ["Plane-wave PAW DFT in VASP 6.6.1, on a neutral, free-standing sheet. r²SCAN+rVV10 (in TaS₂ and NbS₂, rev-vdW-DF2) relaxed the minima and paths, which the learned potential PET-MAD-S 1.6 proposed, and the other functionals are single points at its structures. Energies are static, with no zero-point terms. This kind missed its only measured barrier: r²SCAN+rVV10 gives 4.2 eV for H through flat graphene, four times the 1.0 eV that one lab infers for it (Sun et al., arXiv:1912.09220), perhaps of another process. H's binding to graphene is within 3% of a value inferred from its lifetime on graphite, and Si's bond in graphene's vacancy within 4% of its imaged length. Six of seven observed sites or moments are right. The exception is H on h-BN, which is seen on B in a thin film, and here rests unbonded. Nothing is checked for the chalcogenides, or for a barrier at a defect. The search can miss a lower path or minimum. Two random cases that were searched again, harder and from another seed, gave the same within 1 meV, which is too few to say how often. The cell's size is still untested for atoms. The other functionals are at the main one's lattice constant, so part of their spread is strain. In graphene and h-BN, RPBE gains about 0.8 eV for each Å by which the sheet's bonds lengthen in all, which can be most of a low barrier, and rev-vdW-DF2 a third of that. "], "members": [{"member": "H", "note": "There is no barrier to give, as no path gave a reliable top. The roughly relaxed images of a path with no reliable top rise to about 0.4 eV over the upper landing, in r²SCAN+rVV10 on the quicker settings, though they may have skipped a higher point, or lie over a lower way."}, {"member": "C", "note": "From above the atom relaxes as far as it does from below, so no barrier was found on the way in. What holds it back is the depth of its minimum. In r²SCAN+rVV10 the opening holds the atom 7.5 eV more tightly than the perfect sheet's face does, so getting away costs more than passing. The guest is one of the sheet's own elements, so it can fill an empty site, or change places with one of the sheet's atoms. Only its own passage was searched, and such an exchange may be far easier, so no rate is given.", "r²SCAN+rVV10": 0.0}, {"member": "N", "note": "From above the atom relaxes as far as it does from below, so no barrier was found on the way in. What holds it back is the depth of its minimum. Another drop stopped further out, at a height of 2.4 Å and 7.7 eV higher in r²SCAN+rVV10, and the hop in from there wasn't climbed. In r²SCAN+rVV10 the opening holds the atom 7.5 eV more tightly than the perfect sheet's face does, so getting away costs more than passing.", "r²SCAN+rVV10": 0.0}, {"member": "O", "note": "From above the atom relaxes as far as it does from below, so no barrier was found on the way in. What holds it back is the depth of its minimum. In r²SCAN+rVV10 the opening holds the atom 5.6 eV more tightly than the perfect sheet's face does, so getting away costs more than passing. 1 of the proposed minima didn't relax in DFT, and could be lower.", "r²SCAN+rVV10": 0.0}, {"member": "F", "note": "There is no barrier to give, as no path gave a reliable top. The roughly relaxed images of a path with no reliable top rise to about 0.6 eV over the upper landing, in r²SCAN+rVV10 on the quicker settings, though they may have skipped a higher point, or lie over a lower way."}, {"member": "Si", "note": "In r²SCAN+rVV10 the top lies 3.6 eV under the free atom, so the barrier and any rate are only those of moving between two bound sites, and not of getting free. In r²SCAN+rVV10 the opening holds the atom 3.7 eV more tightly than the perfect sheet's face does, so getting away costs more than passing. At the top the sheet's bonds are 0.32 Å shorter in all than at the landing. By a fit across our cases, that alone raises RPBE+D3(0)'s value by about 0.3 eV, as the sheet isn't at its own lattice constant, so the spread here isn't that of the fully relaxed methods.", "r²SCAN+rVV10": 0.72, "HSE06+D3(BJ)": 0.74, "rev-vdW-DF2": 0.94, "RPBE+D3(0)": 1.13}, {"member": "S", "note": "In r²SCAN+rVV10 the top lies 5.0 eV under the free atom, so the barrier and any rate are only those of moving between two bound sites, and not of getting free. In r²SCAN+rVV10 the opening holds the atom 4.5 eV more tightly than the perfect sheet's face does, so getting away costs more than passing. At the top the sheet's bonds are 0.08 Å shorter in all than at the landing. By a fit across our cases, that alone raises RPBE+D3(0)'s value by about 0.1 eV, as the sheet isn't at its own lattice constant, so the spread here isn't that of the fully relaxed methods.", "r²SCAN+rVV10": 0.06, "HSE06+D3(BJ)": 0.05, "rev-vdW-DF2": 0.1, "RPBE+D3(0)": 0.17}, {"member": "Cl", "note": "In r²SCAN+rVV10 the top lies 1.0 eV under the free atom, so the barrier and any rate are only those of moving between two bound sites, and not of getting free. At the top of the path the final single point has a moment of 1.0 μB, and the search had 0.0, so the structure may not be that state's own.", "r²SCAN+rVV10": 0.67, "HSE06+D3(BJ)": 0.74, "rev-vdW-DF2": 0.89, "RPBE+D3(0)": 1.12}, {"member": "Se", "note": "In r²SCAN+rVV10 the top lies 3.3 eV under the free atom, so the barrier and any rate are only those of moving between two bound sites, and not of getting free. In r²SCAN+rVV10 the opening holds the atom 3.5 eV more tightly than the perfect sheet's face does, so getting away costs more than passing. 1 of the proposed minima didn't relax in DFT, and could be lower. At the top the sheet's bonds are 0.24 Å shorter in all than at the landing. By a fit across our cases, that alone raises RPBE+D3(0)'s value by about 0.2 eV, as the sheet isn't at its own lattice constant, so the spread here isn't that of the fully relaxed methods.", "r²SCAN+rVV10": 0.4, "HSE06+D3(BJ)": 0.34, "rev-vdW-DF2": 0.51, "RPBE+D3(0)": 0.74}, {"member": "Br", "r²SCAN+rVV10": 0.88, "HSE06+D3(BJ)": 0.71, "rev-vdW-DF2": 1.23, "RPBE+D3(0)": 1.81}], "agreement": {"margin": 0.1, "all methods": {"on_each_member's_sign": {"agree": 4, "disagree": 0, "too_close_to_tell": 1}, "on_each_pair's_order": {"agree": 7, "disagree": 0, "too_close_to_tell": 3}}, "HSE06+D3(BJ) against r²SCAN+rVV10": {"on_each_member's_sign": {"agree": 4, "disagree": 0, "too_close_to_tell": 1}, "on_each_pair's_order": {"agree": 7, "disagree": 0, "too_close_to_tell": 3}, "mean_difference": -0.03, "mean_absolute_difference_as_percent_of_the_mean_size": 12.1, "mean_absolute_difference_in_changes_between_members_as_percent_of_their_mean_size": 28.6}, "rev-vdW-DF2 against r²SCAN+rVV10": {"on_each_member's_sign": {"agree": 4, "disagree": 0, "too_close_to_tell": 1}, "on_each_pair's_order": {"agree": 9, "disagree": 0, "too_close_to_tell": 1}, "mean_difference": 0.188, "mean_absolute_difference_as_percent_of_the_mean_size": 34.4, "mean_absolute_difference_in_changes_between_members_as_percent_of_their_mean_size": 37.2}, "RPBE+D3(0) against r²SCAN+rVV10": {"on_each_member's_sign": {"agree": 4, "disagree": 0, "too_close_to_tell": 1}, "on_each_pair's_order": {"agree": 9, "disagree": 0, "too_close_to_tell": 1}, "mean_difference": 0.448, "mean_absolute_difference_as_percent_of_the_mean_size": 82.1, "mean_absolute_difference_in_changes_between_members_as_percent_of_their_mean_size": 89.3}}}, {"quantity": "the atom's binding energy in the deepest minimum that was found at the opening with the sheet's atoms in their places, from the free atom (positive where it binds), in eV", "methods_and_checks": ["Plane-wave PAW DFT in VASP 6.6.1, on a neutral, free-standing sheet. r²SCAN+rVV10 (in TaS₂ and NbS₂, rev-vdW-DF2) relaxed the minima and paths, which the learned potential PET-MAD-S 1.6 proposed, and the other functionals are single points at its structures. Energies are static, with no zero-point terms. This kind missed its only measured barrier: r²SCAN+rVV10 gives 4.2 eV for H through flat graphene, four times the 1.0 eV that one lab infers for it (Sun et al., arXiv:1912.09220), perhaps of another process. H's binding to graphene is within 3% of a value inferred from its lifetime on graphite, and Si's bond in graphene's vacancy within 4% of its imaged length. Six of seven observed sites or moments are right. The exception is H on h-BN, which is seen on B in a thin film, and here rests unbonded. Nothing is checked for the chalcogenides, or for a barrier at a defect. The search can miss a lower path or minimum. Two random cases that were searched again, harder and from another seed, gave the same within 1 meV, which is too few to say how often. The cell's size is still untested for atoms. The other functionals are at the main one's lattice constant, so part of their spread is strain. In graphene and h-BN, RPBE gains about 0.8 eV for each Å by which the sheet's bonds lengthen in all, which can be most of a low barrier, and rev-vdW-DF2 a third of that. "], "members": [{"member": "H", "r²SCAN+rVV10": 2.73, "HSE06+D3(BJ)": 2.79, "rev-vdW-DF2": 2.74, "RPBE+D3(0)": 2.56}, {"member": "C", "r²SCAN+rVV10": 8.51, "HSE06+D3(BJ)": 8.71, "rev-vdW-DF2": 8.12, "RPBE+D3(0)": 7.6}, {"member": "N", "r²SCAN+rVV10": 7.93, "HSE06+D3(BJ)": 8.21, "rev-vdW-DF2": 7.95, "RPBE+D3(0)": 7.44}, {"member": "O", "note": "1 of the proposed minima didn't relax in DFT, and could be lower.", "r²SCAN+rVV10": 7.4, "HSE06+D3(BJ)": 7.45, "rev-vdW-DF2": 7.39, "RPBE+D3(0)": 6.73}, {"member": "F", "r²SCAN+rVV10": 2.95, "HSE06+D3(BJ)": 2.86, "rev-vdW-DF2": 3.17, "RPBE+D3(0)": 2.78}, {"member": "Si", "r²SCAN+rVV10": 4.29, "HSE06+D3(BJ)": 4.48, "rev-vdW-DF2": 3.95, "RPBE+D3(0)": 3.35}, {"member": "S", "r²SCAN+rVV10": 5.06, "HSE06+D3(BJ)": 5.25, "rev-vdW-DF2": 4.78, "RPBE+D3(0)": 4.14}, {"member": "Cl", "note": "At the top of the path the final single point has a moment of 1.0 μB, and the search had 0.0, so the structure may not be that state's own.", "r²SCAN+rVV10": 1.69, "HSE06+D3(BJ)": 1.73, "rev-vdW-DF2": 1.79, "RPBE+D3(0)": 1.54}, {"member": "Se", "note": "1 of the proposed minima didn't relax in DFT, and could be lower.", "r²SCAN+rVV10": 3.74, "HSE06+D3(BJ)": 3.88, "rev-vdW-DF2": 3.52, "RPBE+D3(0)": 2.89}, {"member": "Br", "r²SCAN+rVV10": 1.31, "HSE06+D3(BJ)": 1.32, "rev-vdW-DF2": 1.38, "RPBE+D3(0)": 1.14}], "agreement": {"margin": 0.1, "all methods": {"on_each_member's_sign": {"agree": 10, "disagree": 0}, "on_each_pair's_order": {"agree": 44, "disagree": 0, "too_close_to_tell": 1}}, "HSE06+D3(BJ) against r²SCAN+rVV10": {"on_each_member's_sign": {"agree": 10, "disagree": 0}, "on_each_pair's_order": {"agree": 44, "disagree": 0, "too_close_to_tell": 1}, "mean_difference": 0.107, "mean_absolute_difference_as_percent_of_the_mean_size": 2.7, "mean_absolute_difference_in_changes_between_members_as_percent_of_their_mean_size": 4.3}, "rev-vdW-DF2 against r²SCAN+rVV10": {"on_each_member's_sign": {"agree": 10, "disagree": 0}, "on_each_pair's_order": {"agree": 45, "disagree": 0}, "mean_difference": -0.082, "mean_absolute_difference_as_percent_of_the_mean_size": 3.6, "mean_absolute_difference_in_changes_between_members_as_percent_of_their_mean_size": 8.0}, "RPBE+D3(0) against r²SCAN+rVV10": {"on_each_member's_sign": {"agree": 10, "disagree": 0}, "on_each_pair's_order": {"agree": 45, "disagree": 0}, "mean_difference": -0.544, "mean_absolute_difference_as_percent_of_the_mean_size": 11.9, "mean_absolute_difference_in_changes_between_members_as_percent_of_their_mean_size": 13.2}}}]}